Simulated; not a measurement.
{"formula": "MgGa6Sn", "space_group": "Amm2", "property": "orbital make-up of the electronic states", "method": {"name": "r²SCAN, with Löwdin's projections of the states", "program": "our DFT code", "known_error": "In our tests on 61 crystals, our DFT code and VASP agreed within 0.05 eV on a centre and 1 point on a share nine times in ten, but another choice of orbitals often changes a share by 10 to 60% of itself, and typically moves a centre by 0.1 eV, or by 0.3 for an early metal's d and 0.7 for a metal's p."}, "notes": ["Our DFT code projects the states on free atoms' orbitals, made orthogonal by Löwdin's method, and our own script averages over energy, so counts and shares are approximate.", "A shell's centre is the mean energy of the middle 80% of its filled states, over all its element's atoms, and its marks are the means around their 10% and 90% points. Its count includes its share of the bonds, so a formally empty shell has one too.", "Energies are from the Fermi level, and states are counted down to −17 eV. A shell may have gaps between its marks, so its centre is a mean and needn't be a level. Weight in a distant band can pull a mark far out, and the centre too.", "Densities of states are of both spins, and are converged to about 5%, except beside narrow peaks and in dips. Those at the Fermi level are averaged over about 0.1 eV, so beside a steep edge they take in its tail.", "The rest of the states lies in shells that aren't named, such as most elements' outer s, or in no orbital, as between the atoms. Most metals' empty p shells aren't projected on, so their neighbours' counts and shares take in part of that weight.", "These states are calculated without spin–orbit coupling, which would split Sn 5p.", "The remaining notes are on the crystal's structure and ground state.", "r²SCAN puts grey tin, the reference for Sn, about 0.1 eV per atom too far below white tin, the metal (against the real difference in Mehl et al., arXiv:2010.07168). So a metal's formation energy can be about 0.1 eV too high for each Sn atom, as our fit to measured intermetallics also finds, with a wide scatter. That changes its energy above the hull only where elemental Sn is a competing phase."], "caution": "The crystal's structure or ground state is in some doubt; see the notes after the results.", "structure": {"cell": {"a": 3.859, "b": 9.32, "c": 8.623}, "sites": [["Mg", "2a", 0, 0, 0], ["Ga", "2a", 0, 0, 0.4697], ["Ga", "2b", 0.5, 0, 0.2481], ["Ga", "4d", 0, 0.2377, 0.2905], ["Ga", "4e", 0.5, 0.2598, 0.538], ["Sn", "2b", 0.5, 0, 0.7233]], "relaxed_in": "r²SCAN", "starting_structure": "a calculated one from the Alexandria database"}, "values": {"filled_shells": {"Ga 4s": {"electrons_per_atom": 1.3, "centre_eV": -5.41, "lower_mark_eV": -9.8, "upper_mark_eV": -1.2}, "Ga 4p": {"electrons_per_atom": 1.9, "centre_eV": -4.03, "lower_mark_eV": -9.0, "upper_mark_eV": -0.7}, "Sn 5s": {"electrons_per_atom": 1.5, "centre_eV": -6.59, "lower_mark_eV": -10.3, "upper_mark_eV": -1.7}, "Sn 5p": {"electrons_per_atom": 2.5, "centre_eV": -3.45, "lower_mark_eV": -8.0, "upper_mark_eV": -0.6}}, "states_at_the_fermi_level_per_eV_per_atom": 0.36, "mean_states_per_eV_per_atom_in_ranges_from_the_fermi_level": {"−1.5 to 0 eV": 0.39, "−0.3 to 0 eV": 0.37, "0 to 0.3 eV": 0.38, "0 to 1.5 eV": 0.38}, "shares_at_the_fermi_level_percent": {"Ga 4p": 59, "Ga 4s": 19, "Sn 5p": 12, "Sn 5s": 3, "the rest": 6}, "states_at_the_fermi_level_per_eV_per_atom_of_its_element": {"Ga 4s": 0.094, "Ga 4p": 0.29, "Sn 5s": 0.086, "Sn 5p": 0.35}}, "ground_state": {"method": "r²SCAN", "program": "our DFT code", "energy_above_hull_meV_per_atom": 148, "magnetic_order": "none"}, "notes_on_the_results": {"notes": ["Within 1.5 eV of the Fermi level the density of states, per eV and atom and averaged over about 0.1 eV, is highest (0.44) at −1.30 eV. Within 1.5 eV of the Fermi level it is lowest (0.35) at −0.85 eV.", "The remaining notes are on the crystal's structure and ground state.", "The crystal's relaxation moved far from the starting structure."]}, "run_times": {"this_property": ["Our DFT code, r²SCAN single point with density of states (8 atoms, 324 k-points, 2,057-point k-mesh for the density of states): 29 s on 16 vCPUs (AMD EPYC)."]}}